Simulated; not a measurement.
{"formula": "Cs2IrH4F10", "space_group": "P2_1/c", "property": "Mössbauer parameters", "of": {"nucleus": "193Ir"}, "method": {"name": "r²SCAN", "program": "dft", "known_error": "These runs use the DFT code's usual PAW data, as the ground state did."}, "notes": ["The hyperfine field rests on the calculated magnetic order, leaves out its orbital and dipolar parts, which can be as large, and isn't given as a value. It has hardly been tested at this nucleus, and may be several times off.", "Spin–orbit coupling is left out, which can move the gradients at and beside Ir. In our tests it moved some heavy elements' by next to nothing, and Bi's in Bi₂Se₃ by over half.", "The gradients are those of the magnetic state, whose order, uneven filling of the orbitals or slight distortion can give a site a gradient or an asymmetry that the structure's symmetry forbids.", "The gradient at Ir depends on how its open d shell is filled, which spin–orbit coupling, left out here, can change. In our tests on four salts of Fe with nearly degenerate d orbitals, the splittings were mostly 1.6 to 3 times too large.", "The remaining notes are on the crystal's structure and ground state.", "The magnetic orders were compared without spin–orbit coupling, which is strong on Ir, and can change which is lowest.", "r²SCAN can choose the wrong magnetic order, or give one to a crystal that really has none."], "caution": "The crystal's structure or ground state is in some doubt; see the notes after the results.", "structure": {"cell": {"a": 7.787, "b": 6.928, "c": 10.467, "beta": 115.35}, "sites": [["Cs", "4e", 0.3629, 0.22, 0.8336], ["Ir", "2a", 0, 0, 0], ["H", "4e", 0.1826, 0.5928, 0.0069], ["H", "4e", 0.223, 0.6996, 0.7701], ["F", "4e", 0.0174, 0.7362, 0.9465], ["F", "4e", 0.0493, 0.5848, 0.6941], ["F", "4e", 0.2693, 0.0284, 0.063], ["F", "4e", 0.2883, 0.5062, 0.0415], ["F", "4e", 0.3421, 0.7327, 0.3193]], "relaxed_in": "r²SCAN", "starting_structure": "a guess, made by putting other elements into another crystal's structure, and relaxing or resizing it with learned potentials"}, "values": {"sites": {"Ir": {"isomer_shift_mm_per_s": -1.7, "quadrupole_splitting_mm_per_s": -6.33, "Vzz_1e21_V_per_m2": -40.5, "asymmetry": 0.27, "Vzz_axis": "towards a neighbouring F", "contact_hyperfine_field_T": null}}}, "ground_state": {"method": "r²SCAN", "program": "dft", "energy_above_hull_meV_per_atom": 0, "magnetic_order": "ferromagnetic", "kind_of_order_is_decided_in_this_method": false}, "notes_on_the_results": {"notes": ["The parameters are for atoms at rest. Velocities are for the γ ray of 73 keV. The splitting has the sign of eQVzz, for the ground level's tabulated quadrupole moment Q of +751 mb (Stone, IAEA, INDC(NDS)-0833, 2021).", "At Ir the calculation gives a contact hyperfine field of −45.7 T, counted as positive along the crystal's net spin moment.", "By Löwdin's projections in the DFT code, Ir's d orbitals hold 6.72 electrons, and dxy + dx²−y² − (dxz + dyz)/2 − dz² is −0.65, with z along the axis of Vzz. These counts move charge from anions to cations, so they compare only between sites with like neighbours, and to about 0.03 electron. A positive imbalance makes Vzz more positive, but uneven p orbitals, which aren't counted, often outweigh it.", "The isomer shift is against Ir metal, from the density at the nucleus by a straight line that is fitted to the measured shifts of 7 sites. So few sites make the known error itself unsure, and five of them are complex ions, which we calculated in salts of our own choice.", "The remaining notes are on the crystal's structure and ground state.", "The magnetic order is undecided, since the lowest states are too close to rank with confidence.", "Without a U, the gap in r²SCAN of a compound with moments on an open d shell can be several times too narrow.", "We don't give the band gap with spin–orbit coupling, which is in doubt."]}, "run_times": {"this_property": ["r²SCAN single point with electric field gradients (34 atoms, 80 k-points, spin-polarised): 70 s on 16 vCPUs (Intel Xeon).", "r²SCAN single point (34 atoms, 80 k-points, spin-polarised): 1.7 min on 16 vCPUs (Intel Xeon).", "Together these used 45 vCPU-minutes."]}}